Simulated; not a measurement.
{"formula": "La6WO12", "space_group": "R-3", "property": "orbital make-up of the electronic states", "method": {"name": "r²SCAN, with Löwdin's projections of the states", "program": "our DFT code", "known_error": "In our tests on 61 crystals, our DFT code and VASP agreed within 0.05 eV on a centre and 1 point on a share nine times in ten, but another choice of orbitals often changes a share by 10 to 60% of itself, and typically moves a centre by 0.1 eV, or by 0.3 for an early metal's d and 0.7 for a metal's p."}, "notes": ["Our DFT code projects the states on free atoms' orbitals, made orthogonal by Löwdin's method, and our own script averages over energy, so counts and shares are approximate.", "A shell's centre is the mean energy of the middle 80% of its filled states, over all its element's atoms, and its marks are the means around their 10% and 90% points. Its count includes its share of the bonds, so a formally empty shell has one too.", "What a shell has below the lowest energy that is counted, as in the 2s bands of N, O and F, is left out, so its count can be short.", "Energies are from the valence-band top, and states are counted down to −12 eV. A shell may have gaps between its marks, so its centre is a mean and needn't be a level. Weight in a distant band can pull a mark far out, and the centre too.", "The shares of the highest filled and the lowest empty state are means over any states that are degenerate with them. Those within 0.3 eV can differ, since a flatter band nearby can outweigh that state.", "The rest of the states lies in shells that aren't named, such as most elements' outer s, or in no orbital, as between the atoms. Most metals' empty p shells aren't projected on, so their neighbours' counts and shares take in part of that weight.", "The d shell of La is wide enough to take in part of the neighbours' states, so its weight in the filled states can be too high.", "The f shell of La is empty in the free atom, so its count is mixed in from other states, and its weight in the filled states depends much on the projection.", "r²SCAN puts the empty f levels of La too low, so their share of the lowest empty states can be too high.", "These states are calculated without spin–orbit coupling, which would split W 5d.", "The remaining notes are on the crystal's structure and ground state.", "In a wide-gap oxide of Ti, V, Nb, Ta, Mo or W, the gap in r²SCAN is typically 0 to 15% below the measured edge of absorption, by our tests."], "values": {"filled_shells": {"La 5d": {"electrons_per_atom": 1.1, "centre_eV": -1.83, "lower_mark_eV": -3.3, "upper_mark_eV": -0.7}, "La 4f": {"electrons_per_atom": 0.2, "centre_eV": -0.88, "lower_mark_eV": -2.3, "upper_mark_eV": -0.1}, "W 5d": {"electrons_per_atom": 3.0, "centre_eV": -3.89, "lower_mark_eV": -4.3, "upper_mark_eV": -3.2}, "O 2p": {"electrons_per_atom": 4.8, "centre_eV": -1.46, "lower_mark_eV": -3.5, "upper_mark_eV": -0.3}}, "shares_within_0.3_eV_of_the_valence_band_top_percent": {"O 2p": 87, "La 4f": 5, "La 5d": 3, "the rest": 5}, "shares_within_0.3_eV_of_the_conduction_band_bottom_percent": {"W 5d": 59, "O 2p": 23, "La 5d": 9, "La 4f": 3, "the rest": 4}, "shares_of_the_highest_filled_state_percent": {"O 2p": 87, "La 4f": 6, "La 5d": 2, "the rest": 5}, "shares_of_the_lowest_empty_state_percent": {"W 5d": 57, "O 2p": 23, "La 5d": 10, "La 4f": 5, "the rest": 4}}, "structure": {"cell": {"a": 10.306, "c": 9.936}, "sites": [["La", "18f", 0.0477, 0.2561, 0.6487], ["W", "3a", 0, 0, 0], ["O", "18f", 0.0372, 0.2276, 0.4045], ["O", "18f", 0.0399, 0.175, 0.8937]], "relaxed_in": "r²SCAN", "starting_structure": "a calculated one from the Alexandria database"}, "ground_state": {"method": "r²SCAN", "program": "our DFT code", "energy_above_hull_meV_per_atom": 0, "magnetic_order": "none"}, "run_times": {"this_property": ["Our DFT code, r²SCAN single point with density of states (19 atoms, 4×4×4 k-mesh, 9×9×9 k-mesh for the density of states): 20 s on 16 vCPUs (AMD EPYC)."]}}